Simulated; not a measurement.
{"formula": "CdRhF5", "space_group": "C2/c", "property": "spin–orbit splittings at the band edges", "method": {"name": "r²SCAN with spin–orbit coupling", "program": "dft", "known_error": "In our tests on 11 semiconductors with no atom heavier than tellurium, r²SCAN's split-off energies were typically 5% under the measured ones (in Carrier and Wei, arXiv:cond-mat/0403409), while its gaps are usually too narrow, and its spin splittings have had only one test against measurement (Sakano et al., arXiv:1205.3005)."}, "notes": ["The bands, and so the gap, were made self-consistent with spin–orbit coupling, with no atom moved.", "The crystal has an inversion, which with time reversal keeps every level twofold, so no band's spins are split.", "Coordinates of k are in the reciprocal axes of the conventional cell.", "The remaining notes are on the crystal's structure and ground state.", "In our tests on compounds of Rh, Ir, Pd, Pt or Au with oxygen or a halogen, the gap in r²SCAN was typically 30 to 50% narrower than HSE06's, which may itself be too wide."], "values": {"r²SCAN_gap_without_the_coupling_eV": 1.31, "r²SCAN_gap_with_the_coupling_eV": 1.3, "valence_top_at": "zone-boundary point k = (0.5, 0.5, 0)", "conduction_bottom_at": "zone-boundary point k = (1, 0, 0)", "valence_split_off_energy_eV": 0.15, "valence_spin_splitting_meV": 0, "valence_spin_splitting_coefficient_α_eV_Å": 0, "conduction_spin_splitting_meV": 0, "conduction_spin_splitting_coefficient_α_eV_Å": 0}, "structure": {"cell": {"a": 8.904, "b": 6.528, "c": 7.538, "beta": 113.87}, "sites": [["Cd", "4e", 0, 0.4622, 0.25], ["Rh", "4a", 0, 0, 0], ["F", "4e", 0, 0.0958, 0.25], ["F", "8f", 0.0297, 0.299, 0.9793], ["F", "8f", 0.2365, 0.0543, 0.6305]], "relaxed_in": "r²SCAN", "starting_structure": "a calculated one from the Alexandria database"}, "ground_state": {"method": "r²SCAN", "program": "dft", "energy_above_hull_meV_per_atom": 51, "magnetic_order": "none"}, "notes_on_the_results": {"notes": ["Without the coupling, the valence edge at the zone-boundary point k = (1, 0, 0) has three levels within 256 meV. With it, the second pair of levels there lies 172 meV lower than the first, and the third 311 meV lower. That fits one threefold level which the crystal field has split, with a split-off energy of 147 meV, though the levels' orbitals weren't examined.", "Without the coupling, the conduction edge isn't a threefold level that lies clear of the other bands, so it gets no split-off energy."]}, "run_times": {"this_property": ["r²SCAN+SOC single point with band energies (14 atoms, 48 k-points, with a search for the band edges over many further k-points): 17 s on 16 vCPUs (Intel Xeon)."]}}